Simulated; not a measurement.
{"formula": "LaFeCoGe2", "space_group": "I-4m2", "property": "magnetocrystalline anisotropy and orbital moments", "method": {"name": "r²SCAN with spin–orbit coupling, in the projected form, by second variation, summed by tetrahedra", "program": "dft", "known_error": "On 20 ferromagnetic metals in our tests, given their measured structures and orders, it had the measured easy direction for 16 and the anisotropy constant within a factor of two for 10, but another order can reverse its sign. r²SCAN has no unique form for spins that can tilt. On 60 random magnets with small cells, in the DFT code but with smearing, older PAW data and coarser k-meshes, the spin–orbit part in its multicollinear form, which we trust less, differed from the projected form's by a median of 21%, and had the other sign for 6. In the projected form, second variation came within 10% of self-consistent runs for 56 of the 58 of those that had both."}, "notes": ["The anisotropy is for 0 K, and includes the dipolar energy. We haven't tested the orbital moments against measurements.", "The remaining notes are on the crystal's structure and ground state.", "r²SCAN puts the magnetic metals Cr, Fe and Co too low in energy beside many of their compounds, so one that has been made can seem unstable, most of all where that element is among its competing phases.", "r²SCAN can give a metal moments that are too large, or that the real one lacks, and can choose the wrong order."], "caution": "The crystal's structure or ground state is in some doubt; see the notes after the results.", "values": {"anisotropy_constant_MJ_per_m3": 0.98, "anisotropy_energy_meV_per_magnetic_atom": 0.27, "easy_axis": "[1 −1 0]", "hard_axis": "[110]", "direction_is_clear_of_the_k_point_error": true, "orbital_moments_μB": {"spins along [1 −1 0]": {"Fe": 0.088, "Co": 0.096}, "spins along c": {"Fe": 0.061, "Co": 0.091}}}, "structure": {"cell": {"a": 4.151, "c": 10.388}, "sites": [["La", "2a", 0, 0, 0], ["Fe", "2c", 0, 0.5, 0.25], ["Co", "2d", 0, 0.5, 0.75], ["Ge", "4e", 0, 0, 0.3682]], "relaxed_in": "r²SCAN", "starting_structure": "a calculated one from the Alexandria database"}, "ground_state": {"method": "r²SCAN", "program": "dft", "energy_above_hull_meV_per_atom": 79, "magnetic_order": "antiferromagnetic"}, "notes_on_the_results": {"notes": ["In the calculated order, spins are opposed in half of the Co–Fe pairs at 2.94 Å and in all of the Co–Co pairs at 4.15 Å. The real crystal's pattern can be another.", "Spin–orbit coupling is added to the collinear state by second variation. In r²SCAN the spin moments within atomic spheres are Fe ±2.60, Co ±1.50 μB. The magnetic atoms are taken to be those of Fe and Co.", "The easiest direction is [1 −1 0]. Spins along c cost 0.274 meV per magnetic atom more, and along [110], the hardest, 0.285. The barrier between the first two is K = 0.98 MJ/m³, to within about 0.06 from the k-points and how they are summed. The order has less symmetry than the crystal, and this is for the domain whose spins are reversed by the shortest step along [1 −1 1] and kept by that along [111].", "In meV per magnetic atom, the energy along c less that along [1 −1 0] is made of +0.223 from spin–orbit coupling in second variation with smearing, +0.035 from removing the smearing and +0.015 from the dipolar fields between the atoms (without a sample's shape). Half the change in each element's spin–orbit energy is La +0.055, Fe +0.204, Co −0.024, Ge −0.021. That splits what two elements cause together equally between them, and would add up to the first part if second order were exact.", "Orbital moments are means over a site's atoms, projected on orthogonalised (Löwdin) atomic orbitals, in second variation, and positive where parallel to the atom's spin.", "The dipolar part is summed over the spin density of the run without spin–orbit coupling. It leaves out each atom's field on itself, taking an atom to be all the points that lie nearest to it. With touching spheres as the atoms, it would be +0.014 meV per magnetic atom, in place of +0.015.", "In its projected form, r²SCAN sees the spin density only along the direction that is being tested, so a tilt of the spins away from that direction has no exchange field.", "The finest k-mesh has 6,912 points. The directions' energies are summed on it by tetrahedra, which have no smearing but converge more slowly with the k-mesh. The density, the spin and orbital moments and the elements' shares have a Gaussian smearing of 0.1 eV. The PAW data and the cutoff, of 561 eV, are the defaults of the DFT code.", "The remaining notes are on the crystal's structure and ground state.", "In its magnetic order, a distortion strains the crystal by up to 0.8%, which is averaged out in the structure that is given."]}, "run_times": {"this_property": ["r²SCAN single point (10 atoms, 256 k-points, spin-polarised): 34 s on 8 vCPUs (Intel Xeon).", "NumPy and SciPy, dipolar sum over the spin density: 4 s on 8 vCPUs (Intel Xeon).", "r²SCAN single point with force-theorem magnetic anisotropy, continued from the converged state, 3 runs (10 atoms, 256 k-points, spin-polarised): from 69 s to 17 min (6,912-point k-mesh for the non-self-consistent bands) on 8 vCPUs (Intel Xeon), summing to 24 min.", "Together these used 3.2 vCPU-hours."]}}